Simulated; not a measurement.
{"formula": "Cd2GeO4", "space_group": "Pnma", "property": "electric field gradients and quadrupole couplings", "method": {"name": "r²SCAN", "program": "dft", "known_error": "In our tests on 74 crystals, 83 quadrupole couplings of various elements lay typically 10% from the measured ones, and within 25% four times in five, though small ones can be far off."}, "notes": ["The gradients are for atoms at rest. Vzz is the tensor's principal value of largest size. A coupling is the size of eQVzz/h, for the isotope's tabulated quadrupole moment Q (Stone, IAEA, INDC(NDS)-0833, 2021). A site's number counts its element's sites in the structure's order.", "The remaining notes are on the crystal's structure and ground state.", "The gap of an oxide of Zn, Cd, In or tetravalent Sn in r²SCAN is often half the real one."], "caution": "Some of these results are doubtful; see the notes after them.", "values": {"sites": {"Cd1": {"Vzz_1e21_V_per_m2": 7.19, "asymmetry": 0.81}, "Cd2": {"Vzz_1e21_V_per_m2": 5.97, "asymmetry": 0.18}, "Ge": {"Vzz_1e21_V_per_m2": -4.09, "asymmetry": 0.96, "isotope": "73Ge", "quadrupole_coupling_size_MHz": 19.4, "highest_NQR_line_MHz": 2.97}, "O1": {"Vzz_1e21_V_per_m2": 6.26, "asymmetry": 0.53, "Vzz_axis": "towards a neighbouring Ge", "isotope": "17O", "quadrupole_coupling_size_MHz": 3.87, "highest_NQR_line_MHz": 1.11}, "O2": {"Vzz_1e21_V_per_m2": 8.91, "asymmetry": 0.15, "Vzz_axis": "along c (towards a neighbouring Ge)", "isotope": "17O", "quadrupole_coupling_size_MHz": 5.52, "highest_NQR_line_MHz": 1.65}, "O3": {"Vzz_1e21_V_per_m2": 7.3, "asymmetry": 0.25, "Vzz_axis": "towards a neighbouring Ge", "isotope": "17O", "quadrupole_coupling_size_MHz": 4.52, "highest_NQR_line_MHz": 1.34}}}, "structure": {"cell": {"a": 11.179, "b": 6.597, "c": 5.22}, "sites": [["Cd", "4a", 0, 0, 0], ["Cd", "4c", 0.2197, 0.25, 0.4883], ["Ge", "4c", 0.4017, 0.25, 0.933], ["O", "4c", 0.0471, 0.25, 0.7105], ["O", "4c", 0.4038, 0.25, 0.2668], ["O", "8d", 0.1652, 0.539, 0.2801]], "relaxed_in": "r²SCAN", "starting_structure": "a measured one from the Crystallography Open Database"}, "ground_state": {"method": "r²SCAN", "program": "dft", "energy_above_hull_meV_per_atom": 0, "magnetic_order": "none"}, "notes_on_the_results": {"notes": ["By Löwdin's projections, O1's p orbital along the axis of Vzz holds 1.62 electrons, and the two across it 1.79 each on average; O2's p orbital along the axis of Vzz holds 1.58 electrons, and the two across it 1.81 each on average; O3's p orbital along the axis of Vzz holds 1.60 electrons, and the two across it 1.80 each on average. These counts move charge from anions to cations, so they compare only between sites with like neighbours, and to about 0.03 electron. In our tests such counts followed large changes of a gradient, but not always those of about 10%.", "Where the asymmetry is near 1, Vzz's sign and axis say little."]}, "run_times": {"this_property": ["r²SCAN single point with electric field gradients (28 atoms, 108 k-points): 12 s on 16 vCPUs (AMD EPYC).", "r²SCAN single point (28 atoms, 108 k-points): 13 s on 16 vCPUs (AMD EPYC).", "Together these used 6.7 vCPU-minutes."]}}